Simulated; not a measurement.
{"formula": "AlCr2Se4", "space_group": "Fd-3m", "property": "plasma frequency and Fermi velocity", "method": {"name": "r²SCAN", "program": "The DFT code and BoltzTraP2 26.3.1", "known_error": "In our tests on 28 metals, its plasma frequencies missed the measured ones by 13% in the median and were mostly too high, most of all in the magnets Fe and FeSn, at 1.7 and 2.6 times the measured."}, "notes": ["BoltzTraP2 interpolated the bands from 72 irreducible k-points. The sums over the Fermi surface are at 300 K, without spin–orbit coupling. The plasma frequency is Drude's, unscreened. All electrons are taken to have one mean free path λ, which isn't calculated. Correlations that make electrons heavier are left out.", "These are the figures of the magnetic order that is given, and can change much with that order.", "The remaining notes are on the crystal's structure and ground state.", "Without a U, r²SCAN can turn an insulating sulfide or selenide with moments into a metal, as r²SCAN did GaV₄S₈ in our tests, though most such metals had no gap in HSE06 either.", "r²SCAN can give a metal moments that are too large, or that the real one lacks, and can choose the wrong order."], "values": {"plasma_frequency_eV": 2.22, "rms_fermi_velocity_1e5_m_per_s": 3.49, "resistivity_times_mean_free_path_1e-16_ohm_m2": 37.1, "spin_polarisation_of_current_percent": 82}, "structure": {"origin_choice": 2, "cell": {"a": 10.616}, "sites": [["Al", "8a", 0.125, 0.125, 0.125], ["Cr", "16d", 0.5, 0.5, 0.5], ["Se", "32e", 0.257, 0.257, 0.257]], "relaxed_in": "r²SCAN", "starting_structure": "a calculated one from the Alexandria database"}, "ground_state": {"method": "r²SCAN", "program": "dft", "energy_above_hull_meV_per_atom": 32, "magnetic_order": "ferromagnetic"}, "notes_on_the_results": {"notes": ["The mean plasma frequency is 2.12 eV for the majority spin and 0.67 eV for the minority spin, which add in squares. In these sums the two spins have 0.32 and 0.01 states per eV and atom, with root-mean-square velocities of 3.40 and 5.11 × 10⁵ m/s. With one relaxation time, the current's spin polarisation is 82%, in favour of the majority spin."]}, "run_times": {"this_property": ["r²SCAN single point with band energies, 5 runs (14 atoms, 7×7×7 k-mesh, spin-polarised): from 15 s (bands at 16 k-points) to 55 s (bands at 320 k-points) on 16 vCPUs (AMD EPYC), summing to 2.5 min.", "BoltzTraP2, band interpolation and Boltzmann transport, 3 runs (14 atoms): from 3 s (7 bands, 16 irreducible k-points) to 4 s (8 bands, 72 irreducible k-points) on 4 vCPUs (AMD EPYC), summing to 10 s.", "Together these used 40 vCPU-minutes."]}}